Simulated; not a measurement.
{"formula": "YHf2In4", "space_group": "I4/mmm", "property": "orbital make-up of the electronic states", "method": {"name": "r²SCAN, with Löwdin's projections of the states", "program": "our DFT code", "known_error": "In our tests on 61 crystals, our DFT code and VASP agreed within 0.05 eV on a centre and 1 point on a share nine times in ten, but another choice of orbitals often changes a share by 10 to 60% of itself, and typically moves a centre by 0.1 eV, or by 0.3 for an early metal's d and 0.7 for a metal's p."}, "notes": ["Our DFT code projects the states on free atoms' orbitals, made orthogonal by Löwdin's method, and our own script averages over energy, so counts and shares are approximate.", "A shell's centre is the mean energy of the middle 80% of its filled states, over all its element's atoms, and its marks are the means around their 10% and 90% points. Its count includes its share of the bonds, so a formally empty shell has one too.", "Energies are from the Fermi level, and states are counted down to −17 eV. A shell may have gaps between its marks, so its centre is a mean and needn't be a level. Weight in a distant band can pull a mark far out, and the centre too.", "Densities of states are of both spins, and are converged to about 5%, except beside narrow peaks and in dips. Those at the Fermi level are averaged over about 0.1 eV, so beside a steep edge they take in its tail.", "The rest of the states lies in shells that aren't named, such as most elements' outer s, or in no orbital, as between the atoms. Most metals' empty p shells aren't projected on, so their neighbours' counts and shares take in part of that weight.", "The d shell of Y is wide enough to take in part of the neighbours' states, so its weight in the filled states and at the Fermi level can be too high.", "These states are calculated without spin–orbit coupling, which would split Hf 5d and In 5p."], "structure": {"cell": {"a": 7.426, "c": 5.962}, "sites": [["Y", "2a", 0, 0, 0], ["Hf", "4d", 0, 0.5, 0.25], ["In", "8h", 0.2977, 0.2977, 0]], "relaxed_in": "r²SCAN", "starting_structure": "a calculated one, made by putting other elements into a structure from the Materials Project or the Crystallography Open Database and relaxing it with the learned potential PET-OMat"}, "values": {"filled_shells": {"Y 4d": {"electrons_per_atom": 2.0, "centre_eV": -1.78, "lower_mark_eV": -6.0, "upper_mark_eV": -0.3}, "Hf 5d": {"electrons_per_atom": 3.1, "centre_eV": -1.73, "lower_mark_eV": -5.2, "upper_mark_eV": -0.3}, "In 5s": {"electrons_per_atom": 1.0, "centre_eV": -6.11, "lower_mark_eV": -8.5, "upper_mark_eV": -2.6}, "In 5p": {"electrons_per_atom": 2.2, "centre_eV": -2.87, "lower_mark_eV": -6.8, "upper_mark_eV": -0.7}}, "states_at_the_fermi_level_per_eV_per_atom": 0.43, "mean_states_per_eV_per_atom_in_ranges_from_the_fermi_level": {"−1.5 to 0 eV": 0.64, "−0.3 to 0 eV": 0.61, "0 to 0.3 eV": 0.54, "0 to 1.5 eV": 0.46}, "shares_at_the_fermi_level_percent": {"Hf 5d": 55, "In 5p": 21, "Y 4d": 17, "In 5s": 2, "the rest": 4}, "states_at_the_fermi_level_per_eV_per_atom_of_its_element": {"Y 4d": 0.52, "Hf 5d": 0.83, "In 5s": 0.015, "In 5p": 0.16}}, "ground_state": {"method": "r²SCAN", "program": "our DFT code", "energy_above_hull_meV_per_atom": 20, "magnetic_order": "none"}, "notes_on_the_results": {"notes": ["Within 1.5 eV of the Fermi level the density of states, per eV and atom and averaged over about 0.1 eV, is highest (1.06) at −0.40 eV. It stays above half of that from −1.08 to −0.08 eV. Within 1.5 eV of the Fermi level it is lowest (0.31) at +0.90 eV."]}, "run_times": {"this_property": ["Our DFT code, r²SCAN single point with density of states (7 atoms, 8×8×8 k-mesh, 14×14×14 k-mesh for the density of states): 23 s on 16 vCPUs (AMD EPYC)."]}}